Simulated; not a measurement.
{"material": "amorphous La₅₀Pb₁₉Hf₁₇Bi₁₄ oxide", "nominal_atomic_percent": {"Bi": 5.62, "Hf": 6.83, "La": 20.08, "O": 59.84, "Pb": 7.63}, "how_its_cells_were_made": "The learned potential PET-MAD-S 1.6 cooled 6 melts of about 101 atoms (starting temperature 3600 to 4300 K) at 80 to 95 K/ps, with its pressure corrected to DFT's, to 45% of their starting temperature, and then to 300 K in a few ps. VASP, in r²SCAN+rVV10 without spin, then relaxed each glass's atoms and volume at 0 K. Springs kept the hot anions from pairing. So fast a quench leaves more disorder than a real glass has, and the composition may really crystallise or unmix.", "cell": "Number 6 of 6. One cell's values scatter about the glass's.", "atoms_in_the_cell": {"Bi": 6, "Hf": 7, "La": 20, "O": 60, "Pb": 7}, "structure": {"method": "A learned potential's quench, last relaxed in r²SCAN+rVV10 by our DFT code.", "cubic_cell_side_angstrom": 12.05, "positions_angstrom": {"Bi": [[1.65, 1.54, 1.15], [6.63, 7.38, 4.55], [3.44, 9.12, 0.75], [2.17, 8.89, 6.57], [8.19, 11.57, 9.77], [5.86, 4.09, 2.98]], "Hf": [[12.0, 7.29, 5.04], [6.47, 0.82, 4.96], [6.55, 6.3, 8.54], [8.91, 4.57, 9.29], [2.75, 6.65, 3.47], [3.59, 5.78, 6.3], [5.18, 0.47, 2.05]], "La": [[10.54, 11.17, 0.69], [3.17, 12.01, 7.11], [0.81, 9.85, 10.23], [4.04, 8.42, 9.39], [9.04, 5.67, 2.49], [0.34, 4.16, 3.55], [7.53, 4.04, 6.32], [4.13, 9.81, 4.05], [11.99, 7.74, 1.62], [7.2, 2.29, 0.14], [4.5, 0.17, 10.69], [6.53, 10.12, 7.03], [9.73, 0.63, 6.54], [9.32, 1.84, 3.16], [0.65, 6.19, 8.96], [0.24, 10.86, 3.97], [9.76, 7.72, 10.85], [4.21, 3.58, 9.17], [8.86, 9.87, 3.97], [9.8, 8.16, 7.36]], "O": [[5.38, 0.36, 6.64], [10.93, 2.93, 4.99], [1.91, 2.51, 2.97], [8.9, 10.67, 8.02], [6.18, 8.23, 8.49], [7.82, 11.48, 5.55], [3.0, 1.24, 9.09], [10.33, 12.01, 4.44], [7.64, 5.26, 4.41], [4.8, 10.4, 1.79], [2.79, 6.95, 7.8], [6.21, 11.04, 9.41], [1.89, 7.44, 10.73], [7.74, 6.37, 10.33], [4.86, 8.09, 11.67], [6.87, 4.17, 8.67], [0.47, 0.04, 1.95], [6.3, 0.06, 0.3], [4.95, 5.95, 9.89], [5.52, 5.77, 6.81], [8.44, 6.07, 7.77], [11.44, 9.11, 11.91], [8.03, 8.29, 5.87], [7.77, 3.59, 2.11], [11.02, 6.36, 3.64], [11.39, 8.27, 9.18], [10.62, 3.73, 2.18], [8.14, 1.99, 5.39], [6.22, 9.62, 4.53], [7.93, 7.78, 2.93], [3.26, 3.94, 6.98], [10.57, 5.57, 9.77], [11.9, 1.21, 7.47], [4.15, 9.69, 6.9], [8.58, 10.82, 1.93], [3.41, 0.47, 0.92], [7.02, 0.86, 2.99], [10.16, 6.67, 0.74], [4.06, 7.72, 2.45], [3.27, 10.17, 10.86], [1.55, 5.86, 2.06], [2.03, 10.16, 8.27], [8.8, 10.07, 11.03], [1.33, 8.23, 3.7], [5.17, 2.49, 1.74], [3.74, 4.96, 4.29], [5.69, 2.89, 4.77], [8.77, 3.6, 11.03], [4.63, 0.19, 3.97], [9.52, 1.4, 0.77], [2.19, 10.78, 5.3], [3.64, 7.59, 5.18], [9.5, 3.26, 7.85], [2.13, 4.49, 10.03], [12.0, 11.92, 10.75], [1.48, 5.89, 5.11], [11.47, 6.63, 6.83], [11.0, 9.62, 2.58], [5.37, 2.33, 10.68], [11.01, 9.04, 5.46]], "Pb": [[6.08, 6.21, 11.83], [2.81, 5.68, 11.72], [7.07, 9.85, 0.74], [10.71, 3.12, 12.04], [11.61, 3.44, 6.98], [3.4, 2.71, 4.93], [0.69, 1.63, 9.56]]}}, "density": {"method": "The volume that VASP's r²SCAN+rVV10 gave after the learned potential's quench.", "known_error": "It was 4% from the measured density (root mean square) in 45 oxide glasses and dense films.", "g_per_cm3": 7.3}, "thermal_conductivity": {"method": "Calculated by the harmonic theory of Allen and Feldman, in r²SCAN+rVV10 without spin, by our plane-wave PAW DFT code. That relaxed the cell's atoms again at its volume, to 0.003 eV/Å, and found its force constants by perturbation theory, at 500 eV and Γ. They were interpolated to 4×4×4 wavevectors, with the long-ranged forces of the Born charges. A mode's diffusivity sums its couplings to the others by the heat flux, and we gave that sum's delta function a Gaussian's standard deviation of 0.8 meV, which is four spacings of the lower half of the modes. The modes have Bose–Einstein statistics, and the structure is frozen at every temperature. Anharmonicity, the long free paths of sound waves, any electrons' heat and a film's interfaces are left out.", "known_error": "It usually reads low, and it failed its check on films. For about 55 bulk oxide glasses at room temperature, it gave a median 0.8 of the measured value, and 0.65 to 1.1 for eight in ten. About a quarter of those were measured as diffusivities, which we multiplied by our own heat capacities. For 19 oxide and nitride films the median was 0.8 too, but that range was 0.5 to 1.6, and it predicted the changes between one laboratory's films no better than assuming none. In–Zn and In–Ga–Zn oxides read 0.45 to 0.75, and no oxide of Hf or Zr could be checked. Other temperatures are nearly unchecked, and the cold values can be much lower still, as Si₃N₄'s was at 100 K.", "at_300_k_w_per_m_k": 0.589, "along_x_y_and_z_at_300_k_w_per_m_k": [0.553, 0.572, 0.641], "by_temperature_w_per_m_k": {"100 K": 0.325, "150 K": 0.431, "200 K": 0.505, "250 K": 0.555, "300 K": 0.589, "400 K": 0.628, "500 K": 0.649, "600 K": 0.661}}, "dielectric_response": {"method": "Perturbation theory in r²SCAN+rVV10 by our DFT code, on a shifted 2×2×2 mesh, with the ions' part from the harmonic modes at Γ. One soft mode can dominate that part in a cell.", "known_error": "These weren't themselves checked against measurements. In 356 oxide cells both constants were a median 2% above those of a method in VASP, whose static constant erred by about 25% against measured oxides. That one was 1.6 to 1.8 times too high for five of nine films with much La or Zr, and only 0.4 to 0.6 of the four highest measured constants, those of Nb₂O₅, SrTa₂O₆, LaLuO₃ and a bismuth borate.", "electronic_dielectric_constant": 4.52, "static_dielectric_constant": 19.7, "mean_born_charges_e": {"Bi": 3.41, "Hf": 4.74, "La": 4.2, "O": -2.6, "Pb": 2.63}}, "run_times": ["r²SCAN+rVV10 relaxation, perturbation theory with a field and Allen–Feldman sums in our DFT code (100 atoms): 1,011 s on 16 vCPUs (AMD EPYC)."]}